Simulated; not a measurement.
{"formula": "Y2AlGe2", "space_group": "P4/mbm", "property": "optical response and colour of a metal", "method": {"name": "r²SCAN", "program": "dft", "known_error": "In our tests on 21 metals, its reflectance near 633 nm missed the measured one by 4 percentage points in the median, but by 19 to 28 in copper, TiN and AuAl₂, and in an earlier test by 38 in VN."}, "notes": ["The spectrum is that of independent particles, without local fields or spin–orbit coupling. The free electrons' damping isn't calculated, but taken as 0.1 eV. The transitions between bands are smeared by 0.1 eV, and their lifetimes, which would smooth peaks and dips, are left out.", "A reflectance is a flat surface's at normal incidence, and the colour is that of its mirror reflection in daylight. They and ε are means over polarisations. The film is free-standing and has that mean ε, and the sunlight is AM1.5G. The sphere is far smaller than the wavelength, and a value for a range is a mean over photon energy.", "The lowest plasmon is taken as the first energy at which ε₁ rises through zero with an ε₂ under 2, or under 5 if that zero is sharp. The strongest peak of energy loss can lie far higher. Over 8 eV ε₁ often grazes zero, so the plasmon can be many eV wide, and another zero could have counted. Its energy hasn't been tested against measurement."], "caution": "The crystal's structure or ground state is in some doubt; see the notes after the results.", "structure": {"cell": {"a": 6.98, "c": 4.327}, "sites": [["Y", "4g", 0.1771, 0.6771, 0], ["Al", "2b", 0, 0, 0.5], ["Ge", "4h", 0.3714, 0.8714, 0.5]], "relaxed_in": "r²SCAN", "starting_structure": "a calculated one from the Alexandria database"}, "values": {"unscreened_plasma_energy_of_free_electrons_eV": 3.23, "least_unscreened_plasma_energy_over_polarisations_eV": 3.03, "polarisation_of_plasmon_and_onset": "along c", "lowest_plasmon_eV": 15.59, "interband_onset_eV": null, "reflectance_percent": {"450 nm": 55, "550 nm": 55, "633 nm": 54, "650 nm": 54}, "permittivity_at_633_nm": {"ε1": 9.7, "ε2": 26}, "interband_ε2": {"0.5 eV": 43, "0.75 eV": 25, "1 eV": 18, "1.25 eV": 19, "1.5 eV": 20, "2 eV": 26, "3 eV": 22, "5 eV": 8.3}, "colour_CIELAB": {"L*": 79, "a*": 1, "b*": -1, "C*": 1}, "sunlight_absorbed_by_an_opaque_piece_percent": 47, "daylight_through_a_10_nm_film_percent": 17, "width_of_hyperbolic_range_eV": 0.0, "absorption_of_a_small_sphere_in_water_um2_per_um3": {"400 to 700 nm": 11, "700 to 1350 nm": 4.5}, "mean_interband_ε2_from_800_to_2500_nm": 24}, "ground_state": {"method": "r²SCAN", "program": "dft", "energy_above_hull_meV_per_atom": 24, "magnetic_order": "none"}, "notes_on_the_results": {"notes": ["The free electrons' plasma energy is 3.23 eV (3.0 across c and 3.6 along c). The plasmon is given for light polarised along c, where the crystal conducts best. That polarisation's ε₁ first rises through zero at 1.06 eV, but with an ε₂ of 15 that is too damped to count as a plasmon. The lowest zero that is sharp, or has little loss, is the plasmon at 15.59 eV.", "Up to 8 eV, the mean ε₂ of the transitions between bands has a local peak of 26 at 1.9 eV. For light polarised along c, the ε₂ of the transitions between bands is already over 1 at 0.3 eV, the lowest energy that is looked at, so no onset is given. A clear window, in which it stays under 1 just above the plasmon, is looked for only where the plasmon lies under 5 eV.", "The absorption of a small sphere of it in water has no strong, clear peak between 0.5 and 5 eV, but rises to 65 μm² per μm³ by 5 eV. The sphere's plasmon needs ε₁ near −3.5 and a small ε₂.", "From 2.95 eV to 4.74 eV, ε₁ is negative for one polarisation and positive for another, and that is the widest of several such stretches. But to count as hyperbolic it has to be larger in size than ε₂ in both, and no such range is 0.05 eV wide. Within that stretch it comes nearest at 3.16 eV, where ε is −8.5 + 24i across c and 3.4 + 10i along c.", "The remaining notes are on the crystal's structure and ground state.", "Another structure of this formula, one built by analogy with a form of Y₂AlSi₂, in space group Immm, lies 18 meV per atom below the crystal."]}, "run_times": {"this_property": ["r²SCAN single point with independent-particle optics (10 atoms, 300 k-points, 150-point k-mesh for the optics, 135 bands, k·p interpolation between the k-points): 84 s on 4 vCPUs (Intel Xeon)."]}}